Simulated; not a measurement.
{"material": "NbSn₂ on InAlAs₂(001)", "family": "metallic compounds on III–V and II–VI semiconductors", "design": {"semiconductor": "InAlAs2", "face": "(001)", "contact": "NbSn2"}, "name": "NbSn₂ on InAlAs₂(001)", "semiconductor": "InAlAs2", "semiconductor_face": "(001)", "contact": "NbSn2", "contact_structure": "relaxed from COD 1528219", "contact_space_group": "Fddd", "spin": "none, so any magnetic order is left out", "terminating_element": null, "segregated_element": null, "method": "Periodic cells of alternating semiconductor and contact, each with two interfaces and its own orientation of the contact, which takes the strain. The learned potential PET-MAD chose each cell's endings and arrangement. Our DFT code then relaxed all but the semiconductor's middle in r²SCAN (PAW, 480 eV). That build's own runs of the bulk crystals set its energies and levels against tables of the crystals' lattices, energies of formation and HSE06 band edges. Those tables and the comparison with measurements were made beforehand, with older builds of our DFT code. The potential searched cell 1 twice, on slabs with 6 and with 12 Å of the contact, and the first structure was kept unless the second was over 0.02 J/m² lower by that potential. A barrier joins r²SCAN's Fermi level to the bulk's HSE06 band edges through the electrostatic potential in that middle, with spin–orbit coupling in the valence edge. It and the interface energy are means of the cell's two interfaces. The interface energy is against the bulk semiconductor and the strained contact, whose strain energy is the learned potential's, at the chemical potentials given, which are in the middle of any range that is left free, and against the pure element for any added atoms. That with no reservoir has each cell at the potentials that favour it least, of those that the two crystals allow with the difference between the two mixed elements held as given. A relaxation has settled once its forces are under 0.12 eV/Å and the next step promises under 0.03 eV, or once they are under 0.35 eV/Å and two steps have gained under 0.03 eV.", "check_against_measurements": {"summary": "This method failed its comparison with measurements on such contacts. Against 47 published barriers of cleanly laid contacts on III–V crystals, nearly all pure metals and two on an antimony-covered face, it was 0.30 eV off (root mean square), and 0.19 eV too low on average. The difference between two contacts on one crystal was 0.22 eV off, which is worse than the 0.17 eV of predicting none, though the difference between two semiconductors under one metal did beat that. These compounds, the ordered alloys and interface energies are unchecked. So these values are this method's, and aren't known to be a real contact's.", "properties": {}}, "notes": ["arsenic's chemical potential is against its layers as r²SCAN relaxed them, which lie much further apart than in grey arsenic", "every interface is clean and at 0 K; the search lets the outer 3 to 4 Å of each crystal mix, which for a reactive metal can take up most or all of the contact, as that may be only 11 Å thick", "the search is short and can miss the lowest arrangement, and the barriers have no image lowering or band bending", "the k-mesh is shifted to leave out the zone's centre, so states at a band's very edge aren't sampled; a negative barrier means that the Fermi level lies in the band, and its size is rough", "VASP supplied the band edges' small steps from the k-mesh to the true extrema, and the spin–orbit shift", "the two mixed elements' chemical potentials differ as the energies of formation of InAs and AlAs do, or as nearly as the contact allows", "InAlAs₂ is an ordered crystal, which stands for the alloy with equal parts"], "caution": "Some of these results are doubtful; see the notes after them.", "electron_barrier_eV": 0.67, "hole_barrier_eV": 0.69, "hse06_band_gap_eV": 1.36, "interface_energy_J_per_m2": 0.86, "interface_energy_with_no_reservoir_J_per_m2": 1.03, "values_are": "means over the cells", "cells_without_a_result": 0, "barrier_standard_error_eV": 0.13, "barrier_standard_error_is": "from these cells' scatter", "chemical_potentials_against_the_elements_eV": {"In": -0.37, "Al": -0.85, "As": -0.37, "Nb": -0.3, "Sn": -0.15}, "cells": [{"contact_face": "(001)", "contact_strains_percent": [3.1, -0.9], "area_angstrom2": 86.3, "formula": "Al20As46In25Nb19Sn36", "electron_barrier_eV": 0.8, "hole_barrier_eV": 0.56, "interface_energy_J_per_m2": 0.77, "rough_electron_barriers_at_the_semiconductors_upper_and_lower_faces_from_the_field_in_its_middle_eV": [0.91, 0.7], "k_mesh": [6, 2, 1], "largest_force_eV_per_angstrom": 0.112, "relaxation_settled": true, "thickest_mixed_layer_angstrom": 1.2, "contact_atoms": 55, "contact_atoms_over_3.6_angstrom_from_the_semiconductors": 37, "structure_from_the_learned_potential": {"lattice_angstrom": [[4.156, 4.156, 0.0], [-12.467, 8.311, 0.0], [4.582, -3.61, 42.035]], "species": ["Sn", "Sn", "Sn", "Sn", "Sn", "Sn", "Sn", "Sn", "Sn", "Nb", "Nb", "Nb", "Nb", "Nb", "Nb", "Sn", "Sn", "Sn", "As", "As", "As", "As", "As", "Nb", "In", "In", "In", "In", "In", "As", "As", "As", "As", "As", "Al", "Al", "Al", "Al", "Al", "As", "As", "As", "As", "As", "In", "In", "In", "In", "In", "As", "As", "As", "As", "As", "Al", "Al", "Al", "Al", "Al", "As", "As", "As", "As", "As", "In", "In", "In", "In", "In", "As", "As", "As", "As", "As", "Al", "Al", "Al", "Al", "Al", "As", "As", "As", "As", "As", "In", "In", "In", "In", "In", "As", "As", "As", "As", "As", "Al", "Al", "Al", "Al", "Al", "As", "As", "As", "As", "As", "In", "In", "In", "In", "In", "As", "Sn", "Sn", "Sn", "Sn", "Sn", "Sn", "Sn", "Sn", "Sn", "Nb", "Nb", "Nb", "Nb", "Nb", "Nb", "Sn", "Sn", "Sn", "Sn", "Sn", "Sn", "Sn", "Sn", "Sn", "Sn", "Sn", "Sn", "Nb", "Nb", "Nb", "Nb", "Nb", "Nb", "Sn", "Sn", "Sn"], "cartesian_positions_angstrom": [[-4.221, 3.909, -16.542], [-1.012, 4.793, -16.486], [-7.979, 11.818, -16.477], [-5.549, 9.406, -16.499], [-6.632, 6.178, -16.484], [1.267, 2.612, -16.427], [-8.974, 8.45, -15.217], [-1.835, 1.636, -14.905], [-3.318, 7.154, -14.926], [-2.642, 4.432, -14.176], [-6.809, 10.572, -14.137], [2.913, 2.94, -14.062], [-5.357, 5.078, -14.078], [-8.185, 5.713, -13.978], [0.17, 3.768, -13.824], [-0.486, 6.527, -13.689], [-6.09, 7.82, -13.6], [0.762, 0.976, -13.347], [-8.459, 9.429, -12.427], [-9.571, 7.014, -12.035], [-6.588, 4.538, -11.885], [-1.73, 4.076, -11.834], [1.953, 3.996, -11.741], [-8.008, 11.53, -11.236], [-2.156, 6.361, -10.406], [-10.69, 9.934, -10.34], [-6.236, 6.541, -10.163], [-2.092, 2.063, -10.186], [-6.03, 9.419, -10.033], [-8.327, 10.454, -8.766], [-0.084, 6.273, -8.691], [-4.107, 6.231, -8.626], [-8.26, 6.188, -8.49], [-0.061, 2.088, -8.511], [-8.336, 8.339, -7.3], [-4.123, 4.158, -7.298], [-4.074, 8.27, -7.19], [-0.028, -0.002, -7.238], [-0.034, 4.223, -7.268], [-10.396, 8.321, -5.918], [-6.162, 4.148, -5.878], [-6.236, 8.317, -5.929], [2.05, 4.152, -5.911], [-2.083, 4.158, -5.903], [-6.233, 10.389, -4.298], [-2.078, 6.233, -4.298], [-6.233, 6.233, -4.298], [-10.389, 10.389, -4.298], [-2.078, 2.078, -4.298], [-8.311, 6.233, -2.695], [-0.0, 6.233, -2.695], [-4.156, 6.233, -2.695], [-8.311, 10.389, -2.695], [-0.0, 2.078, -2.695], [-8.311, 8.311, -1.348], [-4.156, 4.156, -1.348], [-4.156, 8.311, -1.348], [0.0, 0.0, -1.348], [0.0, 4.156, -1.348], [-10.389, 8.311, 0.0], [-6.233, 4.156, 0.0], [-6.233, 8.311, 0.0], [2.078, 4.156, 0.0], [-2.078, 4.156, 0.0], [-6.233, 10.389, 1.603], [-2.078, 6.233, 1.603], [-6.233, 6.233, 1.603], [-10.389, 10.389, 1.603], [-2.078, 2.078, 1.603], [-8.311, 6.233, 3.206], [-0.0, 6.233, 3.206], [-4.156, 6.233, 3.206], [-8.311, 10.389, 3.206], [-0.0, 2.078, 3.206], [-8.311, 8.311, 4.554], [-4.156, 4.156, 4.554], [-4.156, 8.311, 4.554], [0.0, 0.0, 4.554], [0.0, 4.156, 4.554], [-10.382, 8.289, 5.894], [-6.245, 4.159, 5.908], [-6.231, 8.284, 5.905], [2.078, 4.156, 5.9], [-2.077, 4.17, 5.898], [-10.386, 10.373, 7.486], [-2.051, 2.092, 7.495], [-6.179, 10.365, 7.501], [-2.129, 6.241, 7.522], [-6.283, 6.22, 7.542], [-0.003, 6.297, 9.056], [-8.276, 10.342, 9.051], [0.025, 2.042, 9.105], [-4.213, 6.226, 9.156], [-8.326, 6.209, 9.213], [0.048, 4.21, 10.338], [-8.258, 12.368, 10.424], [-8.312, 8.354, 10.498], [-4.195, 4.152, 10.51], [-4.231, 8.258, 10.566], [-2.011, 4.197, 11.66], [2.114, 4.104, 11.697], [-10.372, 8.332, 11.848], [-2.153, 8.26, 11.934], [-6.318, 8.301, 11.976], [-1.441, 2.076, 13.105], [1.422, 2.148, 13.333], [-1.984, 6.112, 13.469], [-5.859, 10.441, 13.494], [-6.828, 6.165, 13.499], [0.502, 6.442, 14.493], [-2.983, 4.547, 15.752], [-11.046, 7.42, 15.953], [-9.974, 10.405, 15.976], [-5.459, 6.357, 15.977], [-4.539, 9.204, 16.001], [0.189, 4.393, 16.015], [-7.734, 8.37, 17.881], [-2.165, 7.047, 17.887], [-0.838, 1.411, 17.912], [-1.512, 4.232, 18.308], [-7.054, 5.642, 18.33], [-8.439, 11.107, 18.334], [-4.277, 4.983, 18.354], [-5.669, 10.458, 18.416], [1.267, 3.48, 18.406], [0.565, 6.318, 19.137], [-10.516, 9.04, 19.258], [-4.97, 7.716, 19.277], [-5.873, 4.486, 20.771], [-0.332, 3.084, 20.787], [-7.239, 10.015, 20.807], [-8.23, 6.768, 20.808], [-2.68, 5.374, 20.759], [2.826, 3.966, 20.792], [-4.973, 7.73, 22.362], [0.566, 6.276, 22.284], [-10.511, 9.066, 22.335], [-2.203, 7.0, 23.102], [-0.833, 1.447, 23.107], [-7.733, 8.395, 23.137], [-7.043, 5.634, 23.239], [-1.515, 4.215, 23.205], [-8.436, 11.147, 23.208], [-5.666, 10.485, 24.03], [-4.272, 4.916, 23.858], [1.253, 3.517, 23.993]]}, "structure_relaxed_in_r2scan": {"lattice_angstrom": [[4.156, 4.156, 0.0], [-12.467, 8.311, 0.0], [4.563, -3.614, 42.025]], "species": ["Sn", "Sn", "Sn", "Sn", "Sn", "Sn", "Sn", "Sn", "Sn", "Nb", "Nb", "Nb", "Nb", "Nb", "Nb", "Sn", "Sn", "Sn", "As", "As", "As", "As", "As", "Nb", "In", "In", "In", "In", "In", "As", "As", "As", "As", "As", "Al", "Al", "Al", "Al", "Al", "As", "As", "As", "As", "As", "In", "In", "In", "In", "In", "As", "As", "As", "As", "As", "Al", "Al", "Al", "Al", "Al", "As", "As", "As", "As", "As", "In", "In", "In", "In", "In", "As", "As", "As", "As", "As", "Al", "Al", "Al", "Al", "Al", "As", "As", "As", "As", "As", "In", "In", "In", "In", "In", "As", "As", "As", "As", "As", "Al", "Al", "Al", "Al", "Al", "As", "As", "As", "As", "As", "In", "In", "In", "In", "In", "As", "Sn", "Sn", "Sn", "Sn", "Sn", "Sn", "Sn", "Sn", "Sn", "Nb", "Nb", "Nb", "Nb", "Nb", "Nb", "Sn", "Sn", "Sn", "Sn", "Sn", "Sn", "Sn", "Sn", "Sn", "Sn", "Sn", "Sn", "Nb", "Nb", "Nb", "Nb", "Nb", "Nb", "Sn", "Sn", "Sn"], "cartesian_positions_angstrom": [[-4.11, 3.915, -16.524], [-1.03, 4.821, -16.471], [-8.011, 11.788, -16.518], [-5.518, 9.441, -16.51], [-6.641, 6.216, -16.496], [1.346, 2.628, -16.474], [-8.951, 8.458, -15.156], [-1.846, 1.675, -14.859], [-3.322, 7.174, -14.903], [-2.647, 4.49, -14.145], [-6.832, 10.575, -14.119], [2.912, 2.942, -14.135], [-5.402, 5.126, -14.053], [-8.202, 5.758, -14.031], [0.188, 3.803, -13.832], [-0.475, 6.563, -13.652], [-6.1, 7.851, -13.62], [0.767, 0.981, -13.368], [-8.531, 9.479, -12.419], [-9.524, 7.026, -12.021], [-6.642, 4.525, -11.886], [-1.681, 3.99, -11.825], [1.99, 3.946, -11.776], [-7.953, 11.563, -11.26], [-2.158, 6.312, -10.431], [-10.64, 9.89, -10.264], [-6.259, 6.524, -10.135], [-2.068, 1.992, -10.183], [-6.074, 9.388, -10.064], [-8.316, 10.472, -8.745], [-0.079, 6.249, -8.712], [-4.102, 6.206, -8.634], [-8.305, 6.169, -8.496], [-0.055, 2.097, -8.485], [-8.341, 8.32, -7.298], [-4.133, 4.138, -7.301], [-4.086, 8.261, -7.2], [-0.028, 0.0, -7.22], [-0.044, 4.22, -7.256], [-10.391, 8.322, -5.909], [-6.173, 4.144, -5.884], [-6.242, 8.307, -5.927], [2.041, 4.155, -5.903], [-2.097, 4.158, -5.897], [-6.233, 10.389, -4.298], [-2.078, 6.233, -4.298], [-6.233, 6.233, -4.298], [-10.389, 10.389, -4.298], [-2.078, 2.078, -4.298], [-8.311, 6.233, -2.695], [0.0, 6.233, -2.695], [-4.156, 6.233, -2.695], [-8.311, 10.389, -2.695], [0.0, 2.078, -2.695], [-8.311, 8.311, -1.348], [-4.156, 4.156, -1.348], [-4.156, 8.311, -1.348], [0.0, 0.0, -1.348], [0.0, 4.156, -1.348], [-10.389, 8.311, 0.0], [-6.233, 4.156, 0.0], [-6.233, 8.311, 0.0], [2.078, 4.156, 0.0], [-2.078, 4.156, 0.0], [-6.233, 10.389, 1.603], [-2.078, 6.233, 1.603], [-6.233, 6.233, 1.603], [-10.389, 10.389, 1.603], [-2.078, 2.078, 1.603], [-8.311, 6.233, 3.206], [0.0, 6.233, 3.206], [-4.156, 6.233, 3.206], [-8.311, 10.389, 3.206], [0.0, 2.078, 3.206], [-8.311, 8.311, 4.554], [-4.156, 4.156, 4.554], [-4.156, 8.311, 4.554], [0.0, 0.0, 4.554], [0.0, 4.156, 4.554], [-10.382, 8.289, 5.893], [-6.248, 4.161, 5.908], [-6.232, 8.288, 5.905], [2.078, 4.151, 5.898], [-2.077, 4.167, 5.897], [-10.383, 10.37, 7.487], [-2.048, 2.085, 7.49], [-6.182, 10.366, 7.502], [-2.13, 6.238, 7.515], [-6.288, 6.222, 7.541], [-0.005, 6.284, 9.036], [-8.278, 10.335, 9.05], [0.026, 2.023, 9.098], [-4.216, 6.224, 9.137], [-8.334, 6.219, 9.21], [0.048, 4.197, 10.319], [-8.259, 12.356, 10.431], [-8.318, 8.359, 10.516], [-4.207, 4.139, 10.48], [-4.24, 8.255, 10.547], [-2.022, 4.158, 11.615], [2.103, 4.091, 11.68], [-10.382, 8.348, 11.88], [-2.164, 8.242, 11.889], [-6.313, 8.309, 11.977], [-1.445, 2.056, 13.108], [1.411, 2.177, 13.376], [-1.992, 6.07, 13.409], [-5.806, 10.445, 13.514], [-6.819, 6.14, 13.48], [0.462, 6.476, 14.463], [-2.987, 4.549, 15.742], [-11.034, 7.499, 15.997], [-9.991, 10.445, 16.031], [-5.465, 6.338, 15.959], [-4.598, 9.117, 16.045], [0.234, 4.492, 16.046], [-7.748, 8.389, 17.804], [-2.173, 7.058, 17.86], [-0.796, 1.417, 17.856], [-1.505, 4.239, 18.297], [-7.069, 5.661, 18.301], [-8.422, 11.115, 18.364], [-4.268, 4.994, 18.363], [-5.67, 10.468, 18.445], [1.28, 3.498, 18.435], [0.562, 6.336, 19.109], [-10.505, 9.047, 19.279], [-4.974, 7.728, 19.245], [-5.822, 4.474, 20.766], [-0.321, 3.046, 20.791], [-7.237, 9.994, 20.813], [-8.25, 6.793, 20.802], [-2.701, 5.396, 20.75], [2.821, 4.02, 20.799], [-4.974, 7.719, 22.329], [0.567, 6.309, 22.278], [-10.514, 9.072, 22.345], [-2.205, 7.009, 23.086], [-0.83, 1.453, 23.147], [-7.73, 8.396, 23.142], [-7.048, 5.623, 23.201], [-1.508, 4.234, 23.189], [-8.437, 11.158, 23.209], [-5.655, 10.484, 24.055], [-4.27, 4.918, 23.888], [1.258, 3.542, 24.023]]}}, {"contact_face": "(001)", "contact_strains_percent": [3.1, -0.8], "area_angstrom2": 86.3, "formula": "Al20As45In20Nb25Sn43", "electron_barrier_eV": 0.54, "hole_barrier_eV": 0.82, "interface_energy_J_per_m2": 0.95, "rough_electron_barriers_at_the_semiconductors_upper_and_lower_faces_from_the_field_in_its_middle_eV": [0.42, 0.65], "k_mesh": [6, 2, 1], "largest_force_eV_per_angstrom": 0.092, "relaxation_settled": true, "thickest_mixed_layer_angstrom": 0.0, "contact_atoms": 68, "contact_atoms_over_3.6_angstrom_from_the_semiconductors": 44, "structure_from_the_learned_potential": {"lattice_angstrom": [[4.156, 4.156, 0.0], [-12.467, 8.311, 0.0], [1.747, -1.728, 42.292]], "species": ["Sn", "Sn", "Sn", "Sn", "Sn", "Sn", "Sn", "Sn", "Sn", "Sn", "Nb", "Sn", "Nb", "Nb", "Nb", "Nb", "Nb", "Sn", "Sn", "As", "As", "As", "As", "As", "In", "In", "In", "In", "In", "As", "As", "As", "As", "As", "Al", "Al", "Al", "Al", "Al", "As", "As", "As", "As", "As", "In", "In", "In", "In", "In", "As", "As", "As", "As", "As", "Al", "Al", "Al", "Al", "Al", "As", "As", "As", "As", "As", "In", "In", "In", "In", "In", "As", "As", "As", "As", "As", "Al", "Al", "Al", "Al", "Al", "As", "As", "As", "As", "As", "In", "In", "In", "In", "In", "As", "As", "As", "As", "As", "Al", "Al", "Al", "Al", "As", "As", "Al", "As", "As", "As", "Nb", "Sn", "Sn", "Nb", "Nb", "Sn", "Nb", "Nb", "Nb", "Nb", "Sn", "Sn", "Sn", "Sn", "Sn", "Sn", "Sn", "Sn", "Sn", "Sn", "Sn", "Sn", "Nb", "Nb", "Nb", "Nb", "Nb", "Nb", "Sn", "Sn", "Sn", "Sn", "Sn", "Sn", "Sn", "Sn", "Sn", "Sn", "Sn", "Sn", "Nb", "Nb", "Nb", "Nb", "Nb", "Nb", "Sn", "Sn", "Sn"], "cartesian_positions_angstrom": [[-6.76, 8.8, -20.768], [-2.742, 7.232, -19.466], [-2.492, 2.598, -16.412], [-9.631, 9.698, -16.292], [-7.224, 7.517, -16.389], [-0.41, 0.333, -16.201], [-3.817, 8.494, -16.262], [-4.902, 5.303, -14.915], [0.654, 3.507, -14.914], [-6.342, 10.695, -14.681], [-2.125, 4.401, -14.105], [-0.043, 6.489, -13.737], [-1.467, 1.618, -13.81], [-8.375, 8.595, -13.975], [-9.177, 11.27, -13.779], [-2.794, 7.223, -13.837], [-7.573, 5.886, -13.778], [-5.554, 8.066, -13.283], [-11.136, 9.052, -12.982], [-0.786, 3.582, -12.059], [-3.451, 5.259, -12.096], [1.811, 4.06, -11.868], [-8.865, 7.211, -11.877], [-5.987, 4.72, -11.84], [-10.36, 10.036, -10.348], [-6.137, 9.778, -10.251], [-6.388, 6.821, -10.141], [-2.234, 6.676, -10.161], [-1.956, 2.019, -10.2], [-8.279, 10.332, -8.737], [-0.014, 6.308, -8.758], [0.086, 2.023, -8.588], [-8.358, 6.194, -8.495], [-4.25, 6.342, -8.54], [-8.369, 8.313, -7.257], [-4.127, 4.2, -7.309], [-4.13, 8.333, -7.122], [-0.004, -0.058, -7.285], [-0.006, 4.176, -7.339], [-10.424, 8.3, -5.896], [-6.168, 4.151, -5.881], [-6.27, 8.32, -5.887], [2.057, 4.158, -5.946], [-2.059, 4.158, -5.944], [-6.233, 10.389, -4.298], [-2.078, 6.233, -4.298], [-6.233, 6.233, -4.298], [-10.389, 10.389, -4.298], [-2.078, 2.078, -4.298], [-8.311, 6.233, -2.695], [0.0, 6.233, -2.695], [-4.156, 6.233, -2.695], [-8.311, 10.389, -2.695], [0.0, 2.078, -2.695], [-8.311, 8.311, -1.348], [-4.156, 4.156, -1.348], [-4.156, 8.311, -1.348], [0.0, 0.0, -1.348], [0.0, 4.156, -1.348], [-10.389, 8.311, 0.0], [-6.233, 4.156, 0.0], [-6.233, 8.311, 0.0], [2.078, 4.156, 0.0], [-2.078, 4.156, 0.0], [-6.233, 10.389, 1.603], [-2.078, 6.233, 1.603], [-6.233, 6.233, 1.603], [-10.389, 10.389, 1.603], [-2.078, 2.078, 1.603], [-8.311, 6.233, 3.206], [0.0, 6.233, 3.206], [-4.156, 6.233, 3.206], [-8.311, 10.389, 3.206], [0.0, 2.078, 3.206], [-8.311, 8.311, 4.554], [-4.156, 4.156, 4.554], [-4.156, 8.311, 4.554], [0.0, 0.0, 4.554], [0.0, 4.156, 4.554], [-10.402, 8.378, 5.937], [-6.236, 4.167, 5.921], [-6.246, 8.296, 5.918], [2.096, 4.082, 5.918], [-2.075, 4.191, 5.89], [-1.888, 2.067, 7.405], [-6.378, 10.416, 7.464], [-2.137, 6.249, 7.51], [-6.24, 6.234, 7.535], [2.039, 2.077, 7.658], [0.121, 6.204, 8.86], [-8.436, 6.15, 8.996], [-4.182, 6.246, 9.225], [-8.327, 10.442, 9.247], [-0.03, 1.896, 9.266], [0.242, 4.177, 10.152], [-3.869, 4.024, 10.226], [-8.475, 8.213, 10.239], [-4.453, 8.38, 10.487], [-1.832, 4.023, 11.537], [-10.611, 8.757, 11.603], [-7.968, 10.596, 11.777], [-6.504, 8.466, 11.838], [-6.862, 4.955, 12.036], [-1.038, 7.284, 12.032], [0.006, 2.25, 12.056], [1.779, 4.588, 12.615], [-3.874, 6.0, 13.608], [-3.117, 3.225, 13.724], [-1.047, 5.335, 13.757], [-9.393, 7.414, 13.736], [-10.023, 10.244, 13.842], [-4.59, 8.767, 13.891], [-12.174, 8.166, 13.892], [-6.642, 6.71, 13.952], [-7.352, 9.524, 14.944], [-0.298, 2.642, 14.901], [-1.771, 8.054, 14.974], [0.665, 5.775, 16.164], [2.779, 3.528, 16.263], [-2.548, 4.819, 16.263], [-4.989, 7.208, 16.351], [-8.255, 6.177, 16.366], [-10.675, 8.66, 16.362], [-7.356, 9.599, 17.924], [-5.846, 3.911, 17.826], [-0.346, 2.541, 17.881], [-9.432, 7.458, 18.712], [-3.773, 6.009, 18.711], [1.714, 4.671, 18.671], [-4.53, 8.791, 18.89], [-3.076, 3.253, 18.681], [-10.105, 10.236, 18.768], [-6.669, 6.736, 19.066], [-0.982, 5.307, 19.455], [-12.192, 8.145, 19.591], [-5.933, 10.118, 21.169], [-3.803, 4.368, 21.247], [1.168, 3.128, 21.156], [-9.123, 9.157, 21.201], [-2.419, 7.693, 20.82], [-1.879, 2.092, 21.132], [-12.304, 8.151, 22.63], [-7.433, 6.701, 22.617], [1.077, 7.522, 24.454], [-7.49, 9.537, 23.556], [-5.826, 4.176, 23.505], [-0.376, 2.682, 23.584], [-9.704, 7.559, 23.725], [-3.588, 6.184, 23.702], [1.694, 4.771, 23.604], [-10.112, 10.384, 24.425], [-4.676, 8.851, 24.5], [0.062, 4.513, 25.926]]}, "structure_relaxed_in_r2scan": {"lattice_angstrom": [[4.156, 4.156, 0.0], [-12.467, 8.311, 0.0], [1.82, -1.765, 42.483]], "species": ["Sn", "Sn", "Sn", "Sn", "Sn", "Sn", "Sn", "Sn", "Sn", "Sn", "Nb", "Sn", "Nb", "Nb", "Nb", "Nb", "Nb", "Sn", "Sn", "As", "As", "As", "As", "As", "In", "In", "In", "In", "In", "As", "As", "As", "As", "As", "Al", "Al", "Al", "Al", "Al", "As", "As", "As", "As", "As", "In", "In", "In", "In", "In", "As", "As", "As", "As", "As", "Al", "Al", "Al", "Al", "Al", "As", "As", "As", "As", "As", "In", "In", "In", "In", "In", "As", "As", "As", "As", "As", "Al", "Al", "Al", "Al", "Al", "As", "As", "As", "As", "As", "In", "In", "In", "In", "In", "As", "As", "As", "As", "As", "Al", "Al", "Al", "Al", "As", "As", "Al", "As", "As", "As", "Nb", "Sn", "Sn", "Nb", "Nb", "Sn", "Nb", "Nb", "Nb", "Nb", "Sn", "Sn", "Sn", "Sn", "Sn", "Sn", "Sn", "Sn", "Sn", "Sn", "Sn", "Sn", "Nb", "Nb", "Nb", "Nb", "Nb", "Nb", "Sn", "Sn", "Sn", "Sn", "Sn", "Sn", "Sn", "Sn", "Sn", "Sn", "Sn", "Sn", "Nb", "Nb", "Nb", "Nb", "Nb", "Nb", "Sn", "Sn", "Sn"], "cartesian_positions_angstrom": [[-6.4, 10.459, -20.22], [-2.911, 7.131, -19.394], [-2.569, 2.664, -16.536], [-9.58, 9.708, -16.356], [-7.39, 7.445, -16.437], [-0.397, 0.394, -16.411], [-3.969, 8.296, -16.4], [-4.944, 5.098, -15.045], [0.614, 3.577, -15.077], [-6.409, 10.63, -14.46], [-2.156, 4.35, -14.125], [-0.078, 6.423, -13.748], [-1.474, 1.586, -14.014], [-8.442, 8.492, -13.974], [-9.212, 11.301, -13.842], [-2.84, 7.142, -13.986], [-7.642, 5.751, -13.882], [-5.6, 7.844, -13.456], [-11.219, 9.197, -13.057], [-0.814, 3.466, -12.112], [-3.504, 5.254, -12.124], [1.788, 4.121, -11.943], [-8.953, 7.021, -11.961], [-6.086, 4.689, -11.87], [-10.404, 10.079, -10.36], [-6.165, 9.672, -10.205], [-6.316, 6.787, -10.085], [-2.267, 6.624, -10.185], [-1.956, 2.017, -10.168], [-8.31, 10.34, -8.732], [-0.034, 6.274, -8.751], [0.087, 2.017, -8.552], [-8.361, 6.204, -8.505], [-4.222, 6.323, -8.472], [-8.371, 8.322, -7.261], [-4.128, 4.169, -7.283], [-4.133, 8.348, -7.118], [-0.0, -0.075, -7.273], [-0.0, 4.164, -7.306], [-10.419, 8.305, -5.885], [-6.171, 4.15, -5.87], [-6.281, 8.323, -5.878], [2.068, 4.156, -5.931], [-2.06, 4.154, -5.924], [-6.233, 10.389, -4.298], [-2.078, 6.233, -4.298], [-6.233, 6.233, -4.298], [-10.389, 10.389, -4.298], [-2.078, 2.078, -4.298], [-8.311, 6.233, -2.695], [0.0, 6.233, -2.695], [-4.156, 6.233, -2.695], [-8.311, 10.389, -2.695], [0.0, 2.078, -2.695], [-8.311, 8.311, -1.348], [-4.156, 4.156, -1.348], [-4.156, 8.311, -1.348], [0.0, 0.0, -1.348], [0.0, 4.156, -1.348], [-10.389, 8.311, 0.0], [-6.233, 4.156, 0.0], [-6.233, 8.311, 0.0], [2.078, 4.156, 0.0], [-2.078, 4.156, 0.0], [-6.233, 10.389, 1.603], [-2.078, 6.233, 1.603], [-6.233, 6.233, 1.603], [-10.389, 10.389, 1.603], [-2.078, 2.078, 1.603], [-8.311, 6.233, 3.206], [0.0, 6.233, 3.206], [-4.156, 6.233, 3.206], [-8.311, 10.389, 3.206], [0.0, 2.078, 3.206], [-8.311, 8.311, 4.554], [-4.156, 4.156, 4.554], [-4.156, 8.311, 4.554], [0.0, 0.0, 4.554], [0.0, 4.156, 4.554], [-10.403, 8.368, 5.925], [-6.237, 4.168, 5.911], [-6.246, 8.306, 5.912], [2.1, 4.09, 5.901], [-2.073, 4.191, 5.873], [-1.874, 2.078, 7.386], [-6.371, 10.417, 7.466], [-2.117, 6.244, 7.503], [-6.222, 6.233, 7.527], [2.037, 2.086, 7.652], [0.14, 6.218, 8.828], [-8.418, 6.144, 8.979], [-4.164, 6.222, 9.21], [-8.328, 10.39, 9.252], [-0.022, 1.932, 9.241], [0.283, 4.194, 10.154], [-3.836, 4.004, 10.258], [-8.464, 8.178, 10.267], [-4.435, 8.368, 10.458], [-1.785, 4.096, 11.573], [-10.627, 8.781, 11.585], [-7.896, 10.607, 11.766], [-6.483, 8.463, 11.83], [-6.918, 4.895, 12.103], [-1.042, 7.304, 12.049], [0.003, 2.259, 12.133], [1.818, 4.566, 12.502], [-3.915, 5.99, 13.698], [-3.085, 3.201, 13.728], [-1.039, 5.355, 13.81], [-9.411, 7.45, 13.777], [-10.069, 10.296, 13.838], [-4.622, 8.79, 13.975], [-12.19, 8.196, 13.877], [-6.691, 6.722, 13.985], [-7.38, 9.572, 14.944], [-0.365, 2.657, 14.944], [-1.812, 8.023, 15.053], [0.684, 5.792, 16.191], [2.813, 3.522, 16.294], [-2.578, 4.81, 16.302], [-5.11, 7.274, 16.45], [-8.147, 6.203, 16.483], [-10.693, 8.692, 16.402], [-7.322, 9.542, 17.935], [-5.926, 4.034, 17.947], [-0.357, 2.551, 17.878], [-9.386, 7.481, 18.714], [-3.834, 6.03, 18.699], [1.714, 4.684, 18.701], [-4.541, 8.82, 18.938], [-3.13, 3.278, 18.765], [-10.086, 10.244, 18.815], [-6.628, 6.765, 19.73], [-1.022, 5.29, 19.216], [-12.201, 8.276, 19.613], [-6.334, 10.437, 21.004], [-4.164, 4.53, 21.225], [1.222, 3.074, 21.192], [-8.989, 9.004, 21.23], [-2.608, 7.236, 20.956], [-2.002, 2.179, 21.185], [-12.164, 8.166, 22.774], [-6.685, 6.693, 22.669], [0.998, 7.453, 24.548], [-7.277, 9.496, 23.647], [-5.951, 4.006, 23.665], [-0.384, 2.606, 23.569], [-9.375, 7.406, 23.699], [-3.872, 6.098, 23.703], [1.705, 4.697, 23.598], [-10.058, 10.243, 24.499], [-4.523, 8.816, 25.125], [0.065, 4.26, 25.981]]}}], "notes_on_the_results": {"notes": ["in cell 2 the two interfaces together are rich in the semiconductor's anions, as the search could choose among a face's endings and add atoms; a real contact with fewer to draw on could have another barrier", "in cell 2 part of the thin contact has sheared or left its crystal's sites, and the interface energy includes what that gained", "the search could add or remove atoms at the chemical potentials given, as if from a reservoir, and the interface energy includes what that gained; had the two crystals been their only source, with pure elements left over or the alloy's proportions shifted, the same cells would give 1.03 J/m², or less if those elements reacted in turn", "along (001) this ordered alloy is a stack of pure planes, and the search tried only three of each face's four endings, so which parent compound's layer meets the contact, and a surplus of up to a plane, may come from that limit or from only a slight preference"]}, "run_times": ["structure search with the learned potential PET-MAD, 3 runs (151 to 154 atoms): 667 to 1,185 s each on 16 vCPUs (AMD EPYC).", "r²SCAN relaxation in our DFT code (153 atoms): 757 s on 16 vCPUs (AMD EPYC).", "r²SCAN single point in our DFT code (153 atoms): 749 s on 60 vCPUs (Intel Xeon).", "structure search with the learned potential PET-MAD (146 atoms): 636 s on 16 vCPUs (Intel Xeon).", "r²SCAN relaxation of a contact's cell in our DFT code (146 atoms): 368 s on 32 vCPUs (Intel Xeon).", "r²SCAN single point of a contact's cell in our DFT code (146 atoms): 167 s on 32 vCPUs (Intel Xeon).", "r²SCAN single point of the bulk semiconductor in our DFT code (4 atoms): 5 s on 16 vCPUs (AMD EPYC).", "r²SCAN single points of the bulk references in our DFT code, 6 runs (1 to 12 atoms): 5 to 39 s each on 8 vCPUs (AMD EPYC, Intel Xeon).", "r²SCAN single points of the bulk references in our DFT code (1 atoms): 5 s on 16 vCPUs (AMD EPYC)."]}